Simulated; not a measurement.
{"formula": "CdZnSe2", "space_group": "Pmn2_1", "property": "point defect", "of": {"defect": "Zn vacancy"}, "method": {"name": "HSE06 supercell at one k-point, with the atoms held where r²SCAN+rVV10 left them after a search in PBEsol, and corrected for its size", "program": "VASP 6.6.1, with our DFT code for the band gap and the permittivities, and pydefect 0.10.1 for the correction", "known_error": "This sort of defect wasn't checked systematically, but donors' levels deeper than 0.1 eV were 0.3 eV from measured ones on average, and anion vacancies' 0.5 eV; it binds localised holes less deeply than our study in r²SCAN, by up to 2 eV in the widest gaps."}, "notes": ["Charges from +4 to −2 were calculated, in a supercell of 48 atoms whose images lie 9.9 Å apart. There, at one mean-value k-point, away from Γ, VASP relaxed 40 defect structures with PBEsol, and then, with r²SCAN+rVV10, the best at each charge that the defect held. A relaxation stops, often at its first step in the second functional, once it is predicted to gain under 4 meV more in the first or 8 meV in the second, and that gain is counted. One that runs out of steps may have up to 50 meV left. The size correction (after Kumagai and Oba) uses a static permittivity of 9.4 to 9.8 by axis.", "At a charge of 0 or above, the vacancy's holes can bond the anions around it in many ways. So further starting structures brought those anions together, or moved one towards the empty site. The most promising new structures, if any, were also relaxed in r²SCAN+rVV10, and count where it finds them clearly lower. A still lower one isn't ruled out.", "The remaining notes are on the crystal's structure and ground state.", "The gap in r²SCAN+rVV10 is typically 20 to 30% too narrow, by our tests."], "caution": "Some of these results are doubtful; see the notes after them.", "values": {"host_band_gap_eV": 1.85, "stable_charges": [2, 0, -1, -2], "further_charges_may_be_stable": true, "transition_levels": [{"charges": "+2/0", "above_valence_band_eV": 0.3, "below_conduction_band_eV": 1.54}, {"charges": "0/-1", "above_valence_band_eV": 0.6, "below_conduction_band_eV": 1.25}, {"charges": "-1/-2", "above_valence_band_eV": 0.63, "below_conduction_band_eV": 1.22}]}, "structure": {"cell": {"a": 4.119, "b": 7.26, "c": 6.751}, "sites": [["Cd", "2a", 0, 0.0935, 0], ["Zn", "2a", 0, 0.4228, 0.4973], ["Se", "2a", 0, 0.1042, 0.6106], ["Se", "2a", 0, 0.4351, 0.1325]], "relaxed_in": "r²SCAN+rVV10", "starting_structure": "a calculated one from the Alexandria database"}, "ground_state": {"method": "r²SCAN+rVV10", "program": "our DFT code", "energy_above_hull_meV_per_atom": 17, "magnetic_order": "none"}, "notes_on_the_results": {"notes": ["VASP then ran HSE06 on five of the defect's structures and on the perfect cell, with the atoms held. Those are the states that were stable in r²SCAN or might become so, and the hybrid hasn't tested any other charge. The valence-band top is the perfect cell's highest level, moved by r²SCAN's step from its k-point to the true top, and the gap of 1.8 eV is HSE06's by our DFT code.", "As the Fermi level rises through the gap, the defect's charge goes from +2 to 0, then −1, then −2. (+2/0) lies 0.30 eV above the valence-band top and 1.54 eV below the conduction-band bottom. It takes more than one electron at once, and there the charge +1 lies at most 0.30 eV higher (which is what a free hole adds to the charge of 0), so the size of any negative U isn't known. (0/−1) lies 0.60 eV above the valence-band top and 1.25 eV below the conduction-band bottom. (−1/−2) lies 0.63 eV above the valence-band top and 1.22 eV below the conduction-band bottom.", "Counting from the valence-band top, the study from r²SCAN+rVV10's energies, in the same gap, has (+2/−1) unsettled at 0.17 eV; (−1/−2) at 0.80 eV. That study's energy at a charge of −1 isn't plain r²SCAN's, whose self-interaction tends to spread a carrier. The trapped hole's energy is taken from its orbital, as calculated in the same structure without that carrier.", "At a charge of −2, its 4 nearest Se (at first 2.44 to 2.48 Å away) move about 0.15 Å inwards. At a charge of −1, with one unpaired electron and 59% of the atoms' spin on one Se, its 4 nearest Se (at first 2.44 to 2.48 Å away) move by up to 0.1 Å outwards and 0.1 Å inwards. At a charge of 0, one Se atom nearby moves 1.0 Å towards the site, and then has 1 Se at 2.43 Å and 2 Cd at 2.69 to 2.72 Å, while one other Se atom moves 0.5 Å. At a charge of +2, one Se atom nearby moves 2.9 Å, into the empty site, and then has 3 Se at 2.54 to 2.62 Å.", "With self-interaction taken out, the study in r²SCAN traps a hole 0.80 eV from the valence-band top, at a charge of −1. Methods can differ by half an eV or more on such a carrier, even on one structure.", "At a charge of +2 it has in effect become Se on Zn's site beside a vacancy of Se. No barrier to that change was calculated, so a plain vacancy may persist, with other levels. Only the nearest neighbours are listed, so longer bonds may be left out.", "The charge −1 is stable by only 0.02 eV, which is within this method's error, so it may not be stable at all.", "The remaining notes are on the crystal's structure and ground state.", "Another structure of this formula, one built by analogy in space group I-42d, lies 13 meV per atom below the crystal."]}, "run_times": {"this_property": ["Our DFT code, r²SCAN single point, 2 runs (8 atoms): 6 s (54 k-points) and 13 s (180 k-points) on 4 vCPUs (AMD EPYC).", "Our DFT code, r²SCAN single point with band energies, 3 runs (8 atoms): from 7 s (54 k-points, bands at 4 k-points) to 16 s (108 k-points, bands at 4 k-points) on 4 vCPUs (AMD EPYC), summing to 36 s.", "Our DFT code, HSE06 single point (8 atoms, 108 k-points): 83 s on 16 vCPUs (AMD EPYC).", "Our DFT code, r²SCAN DFPT Γ-point phonons, permittivity and Born charges with their ground state (8 atoms, 128 k-points, further k-points of its own for the field's response): 2.5 min on 16 vCPUs (AMD EPYC).", "pydefect, finite-size charge corrections, 48 runs: 2 to 4 s each on 4 vCPUs (AMD EPYC), summing to 1.8 min.", "Its runs, timed or not, include those on the perfect crystal, and the semilocal search for the defect's structures."]}}